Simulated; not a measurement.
{"formula": "Y3InO6", "space_group": "R-3", "property": "point defect", "of": {"defect": "interstitial In"}, "method": {"name": "HSE06 supercell at one k-point, with the atoms held where r²SCAN left them after a search in PBEsol, and corrected for its size", "program": "VASP 6.6.1, with our DFT code for the band gap and the permittivities, and pydefect 0.10.1 for the correction", "known_error": "This sort of defect wasn't checked systematically, but donors' levels deeper than 0.1 eV were 0.3 eV from measured ones on average, and anion vacancies' 0.5 eV."}, "notes": ["Charges from +3 to −3 were calculated, in a supercell of 60 atoms whose images lie 9.5 Å apart. There, at one mean-value k-point, away from Γ, VASP relaxed 16 defect structures with PBEsol, and then, with r²SCAN, the best at each charge that the defect held. A relaxation stops, often at its first step in the second functional, once it is predicted to gain under 4 meV more in the first or 8 meV in the second, and that gain is counted. One that runs out of steps may have up to 50 meV left. The size correction (after Kumagai and Oba) uses a static permittivity of 10.5 to 12.1 by axis.", "Each charge's spin was chosen at a k-point that splits degenerate levels, and in PBEsol unless another came close there, so a higher one may be the true one. Only its likeliest places were calculated, so a lower one may have been missed. Only the nearest neighbours are listed, so longer bonds may be left out.", "The remaining notes are on the crystal's structure and ground state.", "The gap in r²SCAN is typically 20 to 30% too narrow, by our tests."], "caution": "Some of these results are doubtful; see the notes after them.", "values": {"host_band_gap_eV": 5.2, "stable_charges": [3, 1, -1, -2, -3], "transition_levels": [{"charges": "+3/+1", "above_valence_band_eV": 3.33, "below_conduction_band_eV": 1.87}, {"charges": "+1/-1", "above_valence_band_eV": 3.64, "below_conduction_band_eV": 1.56}, {"charges": "-1/-2", "above_valence_band_eV": 4.2, "below_conduction_band_eV": 1.0}, {"charges": "-2/-3", "above_valence_band_eV": 4.65, "below_conduction_band_eV": 0.55}]}, "structure": {"cell": {"a": 9.52, "c": 11.063}, "sites": [["Y", "18f", 0.0407, 0.2665, 0.2065], ["In", "3a", 0, 0, 0], ["In", "3b", 0, 0, 0.5], ["O", "18f", 0.0267, 0.2136, 0.4028], ["O", "18f", 0.028, 0.1872, 0.8752]], "relaxed_in": "r²SCAN", "starting_structure": "a calculated one from the Alexandria database"}, "ground_state": {"method": "r²SCAN", "program": "our DFT code", "energy_above_hull_meV_per_atom": 9, "magnetic_order": "none"}, "notes_on_the_results": {"notes": ["VASP then ran HSE06 on seven of the defect's structures and on the perfect cell, with the atoms held. Those are the states that were stable in r²SCAN or might become so, and the hybrid hasn't tested any other charge. The valence-band top is the perfect cell's highest level, moved by r²SCAN's step from its k-point to the true top, and the gap of 5.2 eV is HSE06's by our DFT code.", "As the Fermi level rises through the gap, the defect's charge goes from +3 to +1, then −1, then −2, then −3. (+3/+1) lies 3.33 eV above the valence-band top and 1.87 eV below the conduction-band bottom. It takes more than one electron at once (negative U), and there the charge +2 lies 0.30 eV higher. (+1/−1) lies 3.64 eV above the valence-band top and 1.56 eV below the conduction-band bottom. It takes more than one electron at once (negative U), and there the charge 0 lies 0.19 eV higher. (−1/−2) lies 4.20 eV above the valence-band top and 1.00 eV below the conduction-band bottom. (−2/−3) lies 4.65 eV above the valence-band top and 0.55 eV below the conduction-band bottom.", "Counting from the valence-band top, the study from r²SCAN's energies, in the same gap, has (+3/+1) at 3.31 eV; (+1/−1) at 3.59 eV; (−1/−2) at 4.19 eV; (−2/−3) at 4.69 eV.", "At a charge of +3, it has 6 O at 2.13 to 2.25 Å. At a charge of +1, it has 6 O at 2.41 to 2.46 Å and 1 In at 2.60 Å. At a charge of −1, it has 3 O at 2.31 Å and 1 In at 2.69 Å, and one In atom has moved 1.3 Å away from it. At a charge of −2, with one unpaired electron and 58% of the atoms' spin on two In, it has 3 O at 2.37 Å and 1 In at 2.69 Å, and one In atom has moved 1.3 Å away from it. At a charge of −3, it has 3 O at 2.41 Å and 1 In at 2.60 Å, and one In atom has moved 1.3 Å away from it.", "HSE06 often makes so wide a gap too narrow, by a few tenths of an eV or, in the widest, by over 2 eV, so levels may lie further from one edge or both than is given, and one just inside the true gap may be missed.", "The remaining notes are on the crystal's structure and ground state.", "Learned potentials relaxed some other structures of this formula and put them higher, and DFT didn't calculate them, so one may still be lower."]}, "run_times": {"this_property": ["Our DFT code, r²SCAN single point (20 atoms, 32 k-points): 5 s on 4 vCPUs (AMD EPYC 9R45).", "Our DFT code, HSE06 single point with band energies (20 atoms, 3×3×3 k-mesh, bands at 2 k-points): 82 s on 16 vCPUs (AMD EPYC).", "Our DFT code, r²SCAN single point with band energies (20 atoms, 81 k-points, bands at 4 k-points): 15 s on 4 vCPUs (Intel Xeon Platinum 8259CL).", "Our DFT code, r²SCAN DFPT Γ-point phonons, permittivity and Born charges with their ground state (20 atoms, 32 k-points, further k-points of its own for the field's response): 24 s on 16 vCPUs (AMD EPYC).", "pydefect, finite-size charge corrections, 26 runs: 1 to 2 s each on 4 vCPUs, summing to 49 s.", "Its runs, timed or not, include those on the perfect crystal, and the semilocal search for the defect's structures."]}}